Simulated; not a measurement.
{"formula": "Ba3HfZr2O9", "space_group": "P-3m1", "property": "band gap under pressure", "method": {"name": "r²SCAN, from cells of slightly less and more volume with the shape and atoms relaxed, at 0 K", "program": "dft", "known_error": "In our tests of r²SCAN on nine mostly stiff crystals without moments, the gap's dE/d ln V was on average 1.0 eV from the measured one and its dE/dP 7 meV per GPa, though a soft crystal's error per GPa can be many times that."}, "notes": ["The slopes leave out spin–orbit coupling, which can change them.", "The remaining notes are on the crystal's structure and ground state.", "The gap in r²SCAN is typically 20 to 30% too narrow, by our tests."], "values": {"gap_slope_with_pressure_meV_per_GPa": 15.7, "gap_slope_with_log_volume_eV": -2.61, "least_direct_gap_slope_with_log_volume_eV": -1.37, "hydrostatic_bulk_modulus_GPa": 166}, "structure": {"cell": {"a": 5.934, "c": 7.267}, "sites": [["Ba", "1a", 0, 0, 0], ["Ba", "2d", "1/3", "2/3", 0.3331], ["Hf", "1b", 0, 0, 0.5], ["Zr", "2d", "1/3", "2/3", 0.8323], ["O", "3e", 0.5, 0, 0], ["O", "6i", 0.166, 0.834, 0.6657]], "relaxed_in": "r²SCAN", "starting_structure": "a calculated one from the Alexandria database"}, "ground_state": {"method": "r²SCAN", "program": "dft", "energy_above_hull_meV_per_atom": 0, "band_gap_eV": 3.86, "band_gap_with_spin_orbit_eV": 3.81, "magnetic_order": "none"}, "notes_on_the_results": {"notes": ["With 2% less and more volume (steps of 0.02 in ln V), and the shape and atoms relaxed, the pressure changes by +3.46 and −3.17 GPa, which is a bulk modulus of 166 GPa. Each 1% of volume changes a by 0.33% and c by 0.33%.", "The r²SCAN gap changes by +52 meV when squeezed and by −53 meV when stretched, so dE/d ln V is −2.61 eV and dE/dP is 15.7 meV per GPa.", "The least direct gap changes by +25 meV when squeezed and by −29 meV when stretched, so its dE/d ln V is −1.37 eV and its dE/dP is 8.2 meV per GPa."]}, "run_times": {"this_property": ["r²SCAN relaxation in a fixed cell, 5 runs (15 atoms, 240 k-points): from 10 s (1 step) to 20 s (4 steps) on 16 vCPUs (AMD EPYC), summing to 62 s.", "r²SCAN single point with band energies, 3 runs (15 atoms, 4×4×4 k-mesh, bands at 36 k-points): 15 to 16 s each on 4 vCPUs (AMD EPYC), summing to 46 s.", "Together these used 20 vCPU-minutes."]}}